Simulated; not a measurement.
{"formula": "Mo2TeSe3", "space_group": "P3m1", "property": "electronic permittivity and Born charges", "method": {"name": "HSE06 perturbation theory, with the ions held, on the structure from r²SCAN+rVV10", "program": "dft", "known_error": "In our tests of HSE06 on 19 crystals without moments, the electronic permittivity was typically 2% from the measured one, and at worst 35% too low."}, "notes": ["The indices and the reflectance, at normal incidence, hold well below the gap and above the vibrations, and the polarisability is by Clausius and Mossotti's relation. A single permittivity is a mean over directions, and the single index and the reflectance follow from the mean electronic permittivity. The principal indices are listed lowest first, and the birefringence is their spread.", "Tensors have x along a and y in the plane of a and b, and a Born tensor is that of the atom at its site's listed position, with a row for each direction of the field. An element's sites are numbered in the structure's order.", "The structure's stability wasn't tested in HSE06.", "The values leave out spin–orbit coupling.", "The remaining notes are on the crystal's structure and ground state.", "Without spin–orbit coupling, a narrow gap in r²SCAN+rVV10 of a compound of Sb, Te, Hg or Tl can be too wide as well as too narrow."], "caution": "Some of these results are doubtful; see the notes after them.", "structure": {"cell": {"a": 3.362, "c": 13.361}, "sites": [["Mo", "1a", 0, 0, 0], ["Mo", "1b", "1/3", "2/3", 0.4839], ["Te", "1a", 0, 0, 0.6244], ["Se", "1a", 0, 0, 0.3624], ["Se", "1b", "1/3", "2/3", 0.1228], ["Se", "1b", "1/3", "2/3", 0.8774]], "relaxed_in": "r²SCAN+rVV10", "starting_structure": "a calculated one from the Materials Project"}, "values": {"electronic_permittivity": 13.4, "refractive_index": 3.66, "principal_refractive_indices": [2.633, 4.077, 4.077], "birefringence": 1.444, "reflectance_below_the_gap": 0.326, "electronic_polarisability_Å3_per_formula_unit": 25.1, "electronic_permittivity_tensor": [[16.6, 0, 0], [0, 16.6, 0], [0, 0, 6.93]], "born_charges_e": [{"site": "Mo1", "mean": -1.47, "tensor": [[-1.75, 0, 0], [0, -1.75, 0], [0, 0, -0.91]]}, {"site": "Mo2", "mean": -2.07, "tensor": [[-2.66, 0, 0], [0, -2.66, 0], [0, 0, -0.91]]}, {"site": "Te", "mean": 1.34, "tensor": [[1.72, 0, 0], [0, 1.72, 0], [0, 0, 0.56]]}, {"site": "Se1", "mean": 0.72, "tensor": [[0.93, 0, 0], [0, 0.93, 0], [0, 0, 0.31]]}, {"site": "Se2", "mean": 0.79, "tensor": [[0.89, 0, 0], [0, 0.89, 0], [0, 0, 0.59]]}, {"site": "Se3", "mean": 0.7, "tensor": [[0.87, 0, 0], [0, 0.87, 0], [0, 0, 0.35]]}]}, "ground_state": {"method": "r²SCAN+rVV10", "program": "dft", "energy_above_hull_meV_per_atom": 21, "magnetic_order": "none"}, "notes_on_the_results": {"notes": ["Where the gap without exact exchange is narrow or closed, as it is here, HSE06's electronic permittivity can be far off.", "The remaining notes are on the crystal's structure and ground state.", "Learned potentials relaxed some other structures of this formula and put them higher, and DFT didn't calculate them, so one may still be lower."]}, "run_times": {"this_property": ["HSE06 single point (6 atoms, 98 k-points): 19 s on 16 vCPUs (AMD EPYC).", "HSE06 DFPT permittivity and Born charges with their ground state (6 atoms, 98 k-points, further k-points of its own for the field's response): 59 s on 16 vCPUs (AMD EPYC).", "Together these used 21 vCPU-minutes."]}}